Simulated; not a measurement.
{"formula": "Sc2FeSn6", "space_group": "Cmmm", "property": "relaxed structure and formation energy", "method": {"name": "r²SCAN", "program": "dft", "known_error": "On magnetic metals in our tests, it missed measured formation enthalpies by 0.08 eV per atom and volumes by 2% on average. Its competing phases and elements may have used any of our builds. Put on one zero, their energies agreed within 0.13 meV per atom in nine of ten, but about one magnetic run in fifty ended in another state."}, "notes": ["A learned potential took the relaxation's first steps, and DFT finished it. No distortion of lower symmetry was looked for, except any that an order of spins or orbitals brings, so the crystal may be unstable against one.", "The values with spin–orbit coupling rest on a further run, with no atom moved and the spins started along c. All the others leave it out.", "The hull is built from a list of measured and predicted phases of these elements, in the same method. Most of those were relaxed by a learned potential and then loosely by DFT, which in a few left the potential's cell as it was.", "In our tests the cohesive energies of 22 transition metals missed by 0.4 eV per atom on average, and a compound carries its elements' errors in proportion.", "The states at the Fermi level are averaged over about 0.1 eV.", "A label such as Sn1 counts that element's sites, in the structure's order.", "The formation energy is relative to hcp Sc (ferromagnetic in r²SCAN, unlike the real metal; the moments lower that metal by about 40 meV per Sc atom), ferromagnetic bcc Fe and grey Sn.", "Our list of phases has no other structure of this formula, so none was compared.", "r²SCAN puts the magnetic metals Cr, Fe and Co too low in energy beside many of their compounds, so one that has been made can seem unstable, most of all where that element is among its competing phases. In our tests, the formation energies of CoSb, Co₂P, Zr₂Co, HfCo₂, FeGe, FeSi and Cr₃Si lay about 0.1 to 0.2 eV per atom above measured ones, but those of Pt's alloys with Cr or Fe (CrPt₃, FePt, FePt₃ and Fe₃Pt) lay about as far below. r²SCAN puts grey tin, the reference for Sn, about 0.1 eV per atom too far below white tin, the metal (against the real difference in Mehl et al., arXiv:2010.07168). So a metal's formation energy can be about 0.1 eV too high for each Sn atom, as our fit to measured intermetallics also finds, with a wide scatter. That changes its energy above the hull only where elemental Sn is a competing phase.", "r²SCAN can give a metal moments that are too large, or that the real one lacks, and can choose the wrong order."], "values": {"formation_energy_eV_per_atom": -0.248, "energy_above_hull_meV_per_atom": 68, "cohesive_energy_eV_per_atom": 3.84, "band_gap_eV": 0.0, "states_at_fermi_level_per_eV_per_atom": 0.35, "unenhanced_sommerfeld_coefficient_mJ_per_K2_per_mol_of_atoms": 0.83, "density_g_per_cm3": 6.9, "volume_Å3_per_atom": 22.96, "magnetic_order": "antiferromagnetic", "kind_of_order_is_decided_in_this_method": true, "net_moment_μB_per_formula_unit": 0.0, "formation_energy_with_spin_orbit_eV_per_atom": -0.247, "band_gap_with_spin_orbit_eV": 0.0, "states_at_fermi_level_with_spin_orbit_per_eV_per_atom": 0.36, "dimensions_of_bonding": 3, "is_polar": false, "nearest_neighbours_Å": {"Fe–Sn": 2.73, "Sn–Sn": 2.93, "Sc–Sn": 3.09}, "neighbours": {"Sc": "10 Sn at 3.09 to 3.35 Å", "Fe": "8 Sn at 2.73 Å [cube]", "Sn1": "2 Fe at 2.73 Å (104° apart), 7 Sn (4 at 3.04, 1 at 3.35 and 2 at 3.64 Å) and 2 Sc at 3.19 Å", "Sn2": "2 Fe at 2.73 Å (104° apart), 7 Sn (4 at 3.04, 1 at 3.37 and 2 at 3.62 Å) and 2 Sc at 3.18 Å", "Sn3": "6 Sn (2 at 2.93, 2 at 3.62 and 2 at 3.64 Å) and 6 Sc (4 at 3.09 and 2 at 3.35 Å) [distorted cuboctahedron]"}, "shortest_distances_of_other_pairs_Å": {"Sc–Sc": 3.81}, "lowest_mixture_of_other_formulas": [{"formula": "ScSn2", "space_group": "I4_1/amd", "share_of_atoms": 0.667, "formation_energy_eV_per_atom": -0.473, "structure_is_from": "the Materials Project"}, {"formula": "Sn", "share_of_atoms": 0.222}, {"formula": "Fe", "share_of_atoms": 0.111}], "energy_above_that_mixture_meV_per_atom": 68}, "structure": {"cell": {"a": 4.285, "b": 22.425, "c": 4.3}, "sites": [["Sc", "4i", 0, 0.1798, 0], ["Fe", "2c", 0.5, 0, 0.5], ["Sn", "4i", 0, 0.4253, 0], ["Sn", "4j", 0, 0.0752, 0.5], ["Sn", "4j", 0, 0.2945, 0.5]], "relaxed_in": "r²SCAN", "before_relaxation": {"source": "a guess, made by putting other elements into a structure that a learned potential had relaxed, and scaling its cell", "space_group": "Cmmm", "cell": {"a": 4.346, "b": 21.891, "c": 4.362}, "sites": [["Sc", "4i", 0, 0.1799, 0], ["Fe", "2c", 0.5, 0, 0.5], ["Sn", "4i", 0, 0.4267, 0], ["Sn", "4j", 0, 0.074, 0.5], ["Sn", "4j", 0, 0.2965, 0.5]]}}, "run_times": {"relaxation_and_ground_state": ["The learned potential PET-OMat, first guess at the structure, which DFT may not use (9 atoms): 13 s on 4 vCPUs (AMD EPYC).", "r²SCAN single point, 7 runs (9 atoms): from 11 s (243 k-points, light settings) to 27 s (240 k-points, spin-polarised, light settings) on 4 vCPUs (AMD EPYC), summing to 2.5 min.", "r²SCAN single point, 13 runs (spin-polarised): from 10 s (9 atoms, 243 k-points, light settings) to 49 s (18 atoms, 240 k-points) on 16 vCPUs (AMD EPYC), summing to 4.8 min.", "r²SCAN relaxation (9 atoms, 243 k-points, spin-polarised, 5 steps): 21 s on 16 vCPUs (AMD EPYC).", "r²SCAN single point (18 atoms, 240 k-points, spin-polarised): 5.5 min on 32 vCPUs (AMD EPYC).", "r²SCAN single point with band energies (18 atoms, 240 k-points, bands at 202 k-points, spin-polarised): 1.9 min on 16 vCPUs (AMD EPYC).", "r²SCAN single point with density of states (18 atoms, 48 k-points, 384-point k-mesh for the density of states, spin-polarised): 38 s on 16 vCPUs (AMD EPYC).", "r²SCAN+SOC single point with density of states (18 atoms, 48 k-points, 384-point k-mesh for the density of states): 2.0 min on 16 vCPUs (AMD EPYC).", "Together these used 5.7 vCPU-hours."]}}